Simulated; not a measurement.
{"formula": "MnN", "space_group": "Fm-3m", "property": "core-level shift in X-ray photoemission", "of": {"line": "Mn 2p", "reference": "ferromagnetic MnP, in space group 62"}, "method": {"name": "r²SCAN without spin–orbit coupling, with a core electron lifted to the Fermi level on one atom in a supercell of 64 atoms, and the valence electrons relaxed (ΔSCF). Our own script subtracts the reference crystal's result", "program": "VASP 6.6.1", "known_error": "Our only tests on magnets were ten lines of Fe, Co, Ni, NiO, Co₃Sn₂S₂, CuBi₂O₄ and VN (to which r²SCAN gives moments), of which divalent Cu's lay 1.5 eV below the measured one, and the others from 0.7 below to 0.4 above, while in ionic oxides without moments most lines were about 1 eV too high."}, "notes": ["A positive shift is a higher binding energy than the reference's. The initial-state part is from the level's depth in the ground state, and the screening part is positive where the hole is screened less well than in the reference. Satellites, vibrations and surfaces are left out.", "The level's depth is from the crystal's own cell, and the screening part from two runs of the supercell with the same settings, with the hole and without. There the hole's atom is a species of its own, and the others may have softer PAW files.", "The reference was calculated at its measured structure.", "The remaining notes are on the crystal's structure and ground state.", "r²SCAN can give a metal moments that are too large, or that the real one lacks, and can choose the wrong order.", "r²SCAN's large moments on Mn made several metals' volumes over 5% too large in our tests."], "caution": "The crystal's structure or ground state is in some doubt; see the notes after the results.", "values": {"binding_energy_from_the_fermi_level_eV": 639.5, "binding_energy_shift_eV": 0.8, "initial_state_part_eV": 0.38, "screening_part_eV": 0.42, "counted_from": "the Fermi level", "reference_counted_from": "the Fermi level"}, "structure": {"cell": {"a": 4.188}, "sites": [["Mn", "4a", 0, 0, 0], ["N", "4b", 0.5, 0.5, 0.5]], "relaxed_in": "r²SCAN", "starting_structure": "a calculated one from the Materials Project"}, "ground_state": {"method": "r²SCAN", "program": "our DFT code", "energy_above_hull_meV_per_atom": 0, "magnetic_order": "antiferromagnetic"}, "notes_on_the_results": {"notes": ["The spins were started in the crystal's antiferromagnetic order. The calculated moment on Mn, if it is real, would split the line into a multiplet. That is left out, since the level is averaged over both spins, so a spectrum's tallest peak may lie elsewhere.", "In the reference, the hole changes its atom's moment from 1.9 to 0.3 μB, which is part of the screening there.", "The remaining notes are on the crystal's structure and ground state.", "In its magnetic order, a distortion strains the crystal by up to 1.0%, which is averaged out in the structure that is given."]}, "run_times": {"this_property": ["VASP, r²SCAN ground state with its core levels, 2 runs (spin-polarised): 79 s (4 atoms, 5,324 k-points) and 4.5 min (8 atoms, 896 k-points) on 16 vCPUs (Intel Xeon).", "VASP, r²SCAN ΔSCF core-level binding energy from a ground state and a core-hole run, 2 runs (spin-polarised): 39 min (32 atoms, 4×4×4 k-mesh) and 71 min (64 atoms, 36 k-points) on 16 vCPUs (Intel Xeon).", "Together these used 31 vCPU-hours.", "Its runs, timed or not, include those on its reference."]}}